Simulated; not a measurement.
{"formula": "Yb(IO3)3·2H2O", "space_group": "P-1", "property": "effective masses", "method": {"name": "r²SCAN+rVV10 without spin–orbit coupling or phonons, as the bare bands' conductivity masses, averaged over each edge's carriers at 300 K", "program": "The DFT code and BoltzTraP2 26.3.1"}, "notes": ["A carrier's mass is the harmonic mean over directions.", "The distance to the next band is the least at one k-point, among the states within 0.1 eV of the edge.", "A density-of-states mass is that of one band with both spins which would hold as many carriers.", "Spin–orbit coupling on its heavy atoms can change the masses markedly.", "The moments are held in their order, which a real crystal may have lost at 300 K. Another order, even of nearly the same energy, can halve or double a heavy mass.", "Values are capped at 50 mₑ. A heavier mass is only rough, and the interpolation's noise can make it far too light.", "Coordinates of k are in the reciprocal axes of the conventional cell.", "The remaining notes are on the crystal's structure and ground state.", "r²SCAN binds trivalent Yb too weakly, by about 0.6 eV for each Yb atom beyond its usual error, and divalent YbCl₂ by 0.4, in our tests against measurement. It also puts Yb's filled 4f levels too high, which narrows the gap of a compound of divalent Yb or closes it.", "Beside the open 4f shell of trivalent Ce, Eu or Yb, the gap in r²SCAN+rVV10 usually opens at the 4f levels, and was 4 to 8 times too narrow in our tests on five oxides.", "With spin–orbit coupling a gap in r²SCAN+rVV10 is usually too narrow, so it needn't be nearer the real one than the gap without.", "r²SCAN+rVV10 can choose the wrong magnetic order, or give one to a crystal that really has none."], "caution": "Some of these results are doubtful; see the notes after them.", "values": {"electron_mass_mₑ": "over 50", "electron_masses_by_direction_mₑ": {"at 16° from [101]": "over 50", "at 16° from [11−1]": "over 50", "at 19° from b": "over 50"}, "electron_mass_within_layers_mₑ": "over 50", "electron_density_of_states_mass_mₑ": 20, "effective_density_of_conduction_states_at_300_K_per_cm3": 2.3e+21, "conduction_bottom_at": "zone-boundary point k = (−0.5, 0.5, 0.5)", "distance_to_the_next_conduction_band_of_its_spin_eV": 0.01, "distance_to_the_conduction_bottom_of_the_other_spin_eV": 3.05, "hole_mass_mₑ": 11, "hole_masses_by_direction_mₑ": {"at 11° from a": 5.8, "at 9° from b": 15, "at 2° from the normal to the ab plane": 36}, "hole_mass_within_layers_mₑ": 10, "hole_density_of_states_mass_mₑ": 7.5, "effective_density_of_valence_states_at_300_K_per_cm3": 5.1e+20, "valence_top_at": "near k = (0.42, 0.31, −0.27)", "distance_to_the_next_valence_band_of_its_spin_eV": 0.01, "distance_to_the_valence_top_of_the_other_spin_eV": 0.06}, "structure": {"cell": {"a": 6.934, "b": 7.086, "c": 10.423, "alpha": 94.25, "beta": 104.67, "gamma": 109.5}, "sites": [["Yb", "2i", 0.109, 0.413, 0.2886], ["H", "2i", 0.1218, 0.256, 0.9004], ["H", "2i", 0.1968, 0.0721, 0.8918], ["H", "2i", 0.1777, 0.0287, 0.3133], ["H", "2i", 0.2882, 0.0943, 0.202], ["I", "2i", 0.2794, 0.725, 0.0384], ["I", "2i", 0.2804, 0.3554, 0.6655], ["I", "2i", 0.3117, 0.8489, 0.5706], ["O", "2i", 0.0819, 0.628, 0.1288], ["O", "2i", 0.0883, 0.8546, 0.6302], ["O", "2i", 0.1026, 0.804, 0.9114], ["O", "2i", 0.1478, 0.7354, 0.3965], ["O", "2i", 0.226, 0.1411, 0.2671], ["O", "2i", 0.2271, 0.5629, 0.7479], ["O", "2i", 0.2434, 0.2194, 0.8937], ["O", "2i", 0.2894, 0.468, 0.5138], ["O", "2i", 0.3905, 0.1114, 0.5408], ["O", "2i", 0.4386, 0.9702, 0.1417], ["O", "2i", 0.4336, 0.5476, 0.2455]], "relaxed_in": "r²SCAN+rVV10", "starting_structure": "a measured one from the Crystallography Open Database"}, "ground_state": {"method": "r²SCAN+rVV10", "program": "dft", "energy_above_hull_meV_per_atom": 0, "magnetic_order": "ferromagnetic", "kind_of_order_is_decided_in_this_method": false}, "notes_on_the_results": {"notes": ["The conduction band comes within 0.02 eV of its bottom at a point near k = (0.42, 0.31, −0.27) too.", "Electrons, whose edge lies at the zone-boundary point k = (−0.5, 0.5, 0.5): 110 mₑ at 16° from [101], 250 at 16° from [11−1] and 1300 at 19° from b, with a harmonic mean of 220. Within the layers the mass runs from 120 mₑ at 13° from [101] to 290 at 10° from [10−1], with a harmonic mean of 160. Their band comes within 0.02 eV of that edge at a point near k = (0.42, 0.31, −0.27), where the gap counts as direct. Their density-of-states mass, that of one band with both spins which would hold as many carriers as all their valleys do, is 20.2 mₑ. At the edge's own wavevector, the next band of its spin lies 0.04 eV higher. Among the states within 0.1 eV of the edge, that vertical distance falls to about 0.01 eV. The other spin's edge lies about 3.05 eV higher.", "The gap of these bands, 0.97 eV, is well under HSE06's, 4.42, so their edges may be other states than the real ones, or have other shapes.", "The remaining notes are on the crystal's structure and ground state.", "The magnetic order is undecided, since the lowest states are too close to rank with confidence.", "The ground state's band edges weren't searched for again with spin–orbit coupling, so its gap with that may be too wide."], "on_the_method": {"known_error": "We have no test on magnets or on bands as narrow as its electrons' and holes', whose masses depend strongly on the functional, and whose real carriers often hop as small polarons."}}, "run_times": {"this_property": ["r²SCAN+rVV10 single point with band energies, 6 runs (38 atoms, 90 k-points, spin-polarised): from 49 s (bands at 2 k-points) to 3.8 min (bands at 320 k-points) on 16 vCPUs (AMD EPYC), summing to 13 min.", "BoltzTraP2, band interpolation and Boltzmann transport (38 atoms, 19 bands, 374 irreducible k-points): 10 s on 4 vCPUs (Intel Xeon).", "Together these used 3.5 vCPU-hours."]}}